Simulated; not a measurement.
{"formula": "NbRhP2", "space_group": "Pnma", "property": "relaxed structure and formation energy", "method": {"name": "r²SCAN", "program": "dft", "known_error": "On compounds other than oxides and halides in our tests, it missed measured formation enthalpies by 0.06 eV per atom and volumes by 1.6% on average. Its competing phases and elements may have used any of our builds. Put on one zero, their energies agreed within 0.13 meV per atom in nine of ten, but about one magnetic run in fifty ended in another state."}, "notes": ["A learned potential took the relaxation's first steps, and DFT finished it. No distortion of lower symmetry was looked for, except any that an order of spins or orbitals brings, so the crystal may be unstable against one.", "The hull is built from a list of measured and predicted phases of these elements, in the same method. Most of those were relaxed by a learned potential and then loosely by DFT, which in a few left the potential's cell as it was.", "In our tests the cohesive energies of 22 transition metals missed by 0.4 eV per atom on average, and a compound carries its elements' errors in proportion.", "The states at the Fermi level are averaged over about 0.1 eV.", "A label such as P1 counts that element's sites, in the structure's order.", "The formation energy is relative to bcc Nb, fcc Rh and black P (measured enthalpies usually start from red P or else from white P, which lies higher).", "Our list of phases has no other structure of this formula, so none was compared."], "structure": {"cell": {"a": 5.51, "b": 3.39, "c": 12.536}, "sites": [["Nb", "4c", 0.0038, 0.25, 0.1711], ["Rh", "4c", 0.0036, 0.25, 0.4094], ["P", "4c", 0.1555, 0.25, 0.6959], ["P", "4c", 0.1817, 0.25, 0.9645]], "relaxed_in": "r²SCAN", "before_relaxation": {"source": "a calculated one from the Alexandria database", "space_group": "Pnma", "cell": {"a": 5.534, "b": 3.401, "c": 12.602}, "sites": [["Nb", "4c", 0.0043, 0.25, 0.1705], ["Rh", "4c", 0.0044, 0.25, 0.4089], ["P", "4c", 0.1551, 0.25, 0.6966], ["P", "4c", 0.1783, 0.25, 0.9655]]}}, "values": {"formation_energy_eV_per_atom": -0.913, "energy_above_hull_meV_per_atom": 37, "cohesive_energy_eV_per_atom": 5.57, "band_gap_eV": 0.0, "states_at_fermi_level_per_eV_per_atom": 0.37, "unenhanced_sommerfeld_coefficient_mJ_per_K2_per_mol_of_atoms": 0.86, "density_g_per_cm3": 7.31, "volume_Å3_per_atom": 14.63, "magnetic_order": "none", "dimensions_of_bonding": 3, "is_polar": false, "nearest_neighbours_Å": {"Rh–P": 2.32, "Nb–P": 2.53}, "neighbours": {"Nb": "7 P at 2.53 to 2.77 Å, 3 Rh (1 at 2.93, 1 at 2.94 and 1 at 2.99 Å) and 4 Nb at 3.39 Å", "Rh": "5 P (2 at 2.32, 1 at 2.38 and 2 at 2.52 Å), 2 Rh at 2.83 Å and 3 Nb (1 at 2.93, 1 at 2.94 and 1 at 2.99 Å)", "P1": "2 Rh at 2.32 Å and 4 Nb (2 at 2.53 and 2 at 2.55 Å)", "P2": "3 Rh (1 at 2.38 and 2 at 2.52 Å), 3 Nb (2 at 2.61 and 1 at 2.77 Å) and 2 P at 2.77 Å"}, "lowest_mixture_of_other_formulas": [{"formula": "NbP", "space_group": "I4_1md", "share_of_atoms": 0.5, "formation_energy_eV_per_atom": -1.107, "structure_is_from": "the Materials Project"}, {"formula": "RhP2", "space_group": "P2_1/c", "share_of_atoms": 0.25, "formation_energy_eV_per_atom": -0.741, "structure_is_from": "the Materials Project"}, {"formula": "Rh2P", "space_group": "Fm-3m", "share_of_atoms": 0.25, "formation_energy_eV_per_atom": -0.844, "structure_is_from": "the Materials Project"}], "energy_above_that_mixture_meV_per_atom": 37}, "notes_on_the_results": {"notes": ["Through its 7 P, Nb shares faces with 2 Nb and 1 Rh, edges with 4 Nb and 2 Rh, and corners with 4 Nb and 10 Rh. Through its 5 P, Rh shares a face with 1 Nb, edges with 2 Nb and 4 Rh, and corners with 10 Nb.", "No lower state came from starting with parallel or opposed spins."]}, "run_times": {"relaxation_and_ground_state": ["The learned potential PET-MAD, first guess at the structure, which DFT may not use (16 atoms): 9 s on 4 vCPUs (AMD EPYC).", "r²SCAN single point, 3 runs (16 atoms): from 14 s (140 k-points, light settings) to 23 s (40 k-points, spin-polarised) on 4 vCPUs (AMD EPYC), summing to 51 s.", "r²SCAN single point, 9 runs: from 8 s (16 atoms, 140 k-points, spin-polarised, light settings) to 26 s (32 atoms, 80 k-points, spin-polarised, light settings) on 16 vCPUs (AMD EPYC), summing to 2.0 min.", "r²SCAN relaxation (16 atoms, 160 k-points, 6 steps): 10 s on 16 vCPUs (AMD EPYC).", "r²SCAN single point with band energies (16 atoms, 216 k-points, bands at 183 k-points): 16 s on 16 vCPUs (AMD EPYC).", "Together these used 43 vCPU-minutes."]}}